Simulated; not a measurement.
{"formula": "Ti2Si2O7", "space_group": "C2/m", "property": "surface energy and band edges", "of": {"face": "(0 0 1)", "terminations": ["half a plane of O, with Si at 0.42 Å beneath it as cut", "half a plane of O, with Si at 0.42 Å beneath it as cut"]}, "method": {"name": "r²SCAN+U (U = 1.4 eV on Ti) on a slab", "program": "dft"}, "notes": ["The cut leaves half of one plane on each side, and a face that ends in a whole plane can have very different values.", "The cut breaks 11.1 Si–O (1.61 to 1.63 Å) bonds per nm², for the two new faces together.", "The slab's two sides end in the same planes, but their atoms may lie differently, so its energy and stress are their means, and any pair of numbers has one for each.", "In the slab, the orbitals that have a U started from the crystal's own filling. The free atoms were slightly shaken. The outer ions' other fillings weren't searched, and one may lie lower.", "The slab is bare and stoichiometric. A learned potential (PET-OMat) chose its cut and starting positions, from which r²SCAN+U relaxed it.", "The remaining notes are on the crystal's structure and ground state.", "r²SCAN+U can choose the wrong magnetic order, or give one to a crystal that really has none.", "A U can give moments to a compound with one d electron that really has none, as it does the metal SrVO₃, and VO₂, whose ions really pair."], "caution": "Some of these results are doubtful; see the notes after them.", "structure": {"cell": {"a": 6.401, "b": 8.435, "c": 4.606, "beta": 101.97}, "sites": [["Ti", "4g", 0, 0.3106, 0], ["Si", "4i", 0.2282, 0, 0.4067], ["O", "2c", 0, 0, 0.5], ["O", "4i", 0.3957, 0, 0.7249], ["O", "8j", 0.2397, 0.1589, 0.2075]], "relaxed_in": "r²SCAN+U (U = 1.4 eV on Ti)", "starting_structure": "a calculated one from the Open Quantum Materials Database", "slab": {"atoms": 66, "thickness_A": 13.5, "surface_cell": {"a": 6.4, "b": 8.43, "gamma": 90.0}}}, "values": {"mean_surface_energy_J_per_m2": null, "ionisation_energy_eV": null, "electron_affinity_eV": null}, "ground_state": {"method": "r²SCAN+U", "program": "dft", "energy_above_hull_meV_per_atom": 3, "magnetic_order": "antiferromagnetic"}, "notes_on_the_results": {"notes": ["Those differ slightly, which adds to the error of any difference between the runs, and can by itself fail a check.", "The slab, or the cell that it's set against, may not have kept the crystal's state of spins and orbitals. So its figures are unreliable, and none is given as a value."], "on_the_method": {"known_error": "None applies, since it gives no value."}}, "run_times": {"this_property": ["The learned potential PET-OMat, first guess at the structure, which DFT may not use (11 atoms): 10 s on 4 vCPUs (Intel Xeon).", "The learned potential PET-OMat, screening and relaxations of candidate slabs, 3 runs (at most 96 atoms): from 81 s (1 face) to 8.9 min (14 faces) on 16 vCPUs (AMD EPYC), summing to 12 min.", "r²SCAN+U relaxation in a fixed cell, 2 runs (33 atoms, 16 k-points, spin-polarised, cell with vacuum): 9.2 min (8 steps) and 20 min (20 steps) on 16 vCPUs (AMD EPYC).", "r²SCAN+U single point, 3 runs (11 atoms, spin-polarised): from 17 s (96 k-points) to 26 s (120 k-points) on 4 vCPUs (AMD EPYC), summing to 61 s.", "r²SCAN+U single point, 11 runs (spin-polarised): from 11 s (11 atoms, 288 k-points) to 1.7 min (66 atoms, 20 k-points, cell with vacuum) on 16 vCPUs (AMD EPYC), summing to 7.0 min.", "r²SCAN+U relaxation in a fixed cell, 9 runs (spin-polarised): from 17 s (11 atoms, 100 k-points, 6 steps) to 4.2 min (66 atoms, 6 k-points, cell with vacuum, 18 steps) on 16 vCPUs (AMD EPYC), summing to 13 min.", "r²SCAN+U single point with band energies, 2 runs (bands at 38 k-points, spin-polarised, cell with vacuum): 93 s (44 atoms, 20 k-points) and 2.9 min (55 atoms, 36 k-points) on 16 vCPUs (AMD EPYC).", "r²SCAN+U single point with band energies (11 atoms, 75 k-points, bands at 1 k-point, spin-polarised): 15 s on 4 vCPUs (AMD EPYC).", "HSE06 single point with band energies (11 atoms, 75 k-points, bands at 3 k-points, spin-polarised): 36 s on 16 vCPUs (AMD EPYC).", "HSE06 single point, 2 runs (33 atoms, spin-polarised, cell with vacuum): 24 min (9 k-points) and 30 min (16 k-points) on 16 vCPUs (AMD EPYC).", "r²SCAN+U single point (55 atoms, 16 k-points, spin-polarised, cell with vacuum): 20 min on 16 vCPUs (AMD EPYC).", "Together these used 38 vCPU-hours.", "These runs were for 4 cuts of its faces together."]}}